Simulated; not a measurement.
{"formula": "Sr2CaBN3", "space_group": "P4/mmm", "property": "point defect", "of": {"defect": "Ca on Sr's site"}, "method": {"name": "HSE06 supercell at one k-point, with the atoms held where r²SCAN left them after a search in PBEsol, and corrected for its size", "program": "VASP 6.6.1, with our DFT code for the band gap and the permittivities, and pydefect 0.10.1 for the correction"}, "notes": ["Charges from +2 to −2 were calculated, in a supercell of 56 atoms whose images lie 10.5 Å apart. There, at one mean-value k-point, away from Γ, VASP relaxed 18 defect structures with PBEsol, and then, with r²SCAN, the best at each charge that the defect held. A relaxation stops, often at its first step in the second functional, once it is predicted to gain under 4 meV more in the first or 8 meV in the second, and that gain is counted. One that runs out of steps may have up to 50 meV left. The size correction (after Kumagai and Oba) uses a static permittivity of 24 to 124 by axis.", "An electron that might trap itself beside it wasn't sought. Only the nearest neighbours are listed, so longer bonds may be left out.", "The remaining notes are on the crystal's structure and ground state.", "The gap in r²SCAN is typically 20 to 30% too narrow, by our tests."], "structure": {"cell": {"a": 3.716, "c": 8.379}, "sites": [["Sr", "2g", 0, 0, 0.2849], ["Ca", "1c", 0.5, 0.5, 0], ["B", "1d", 0.5, 0.5, 0.5], ["N", "1a", 0, 0, 0], ["N", "2h", 0.5, 0.5, 0.3392]], "relaxed_in": "r²SCAN", "starting_structure": "a calculated one, made by putting other elements into a structure from the Materials Project or the Crystallography Open Database and relaxing it with the learned potential PET-OMat"}, "values": {"host_band_gap_eV": 1.7, "stable_charges": [0], "transition_levels": []}, "ground_state": {"method": "r²SCAN", "program": "our DFT code", "energy_above_hull_meV_per_atom": 18, "magnetic_order": "none"}, "notes_on_the_results": {"notes": ["VASP then ran HSE06 on two of the defect's structures and on the perfect cell, with the atoms held. Those are the states that were stable in r²SCAN or might become so, and the hybrid hasn't tested any other charge. The valence-band top is the perfect cell's highest level, moved by r²SCAN's step from its k-point to the true top, and the gap of 1.7 eV is HSE06's by our DFT code.", "The defect is neutral at every Fermi level, with no level found in the gap. No positive state was found to be stable in the gap. No negative state was found to be stable in the gap (though the crossing (0/−1) lies only 0.49 eV inside the conduction band).", "Counting from the valence-band top, the study from r²SCAN's energies, in the same gap, has no level in the gap.", "At a charge of 0, it has 5 N at 2.26 to 2.59 Å, where Sr had 5 N at 2.39 to 2.67 Å."], "on_the_method": {"known_error": "This sort of defect wasn't checked systematically, but donors' levels deeper than 0.1 eV were 0.3 eV from measured ones on average, and anion vacancies' 0.5 eV."}}, "run_times": {"this_property": ["Our DFT code, r²SCAN single point (7 atoms, 72 k-points): 5 s on 4 vCPUs (AMD EPYC).", "Our DFT code, HSE06 single point with band energies (7 atoms, 128 k-points, bands at 1 k-point): 24 s on 16 vCPUs (AMD EPYC).", "Our DFT code, r²SCAN single point with band energies (7 atoms, 216 k-points, bands at 4 k-points): 5 s on 4 vCPUs (AMD EPYC).", "Our DFT code, r²SCAN DFPT Γ-point phonons, permittivity and Born charges with their ground state (7 atoms, 196 k-points, further k-points of its own for the field's response): 16 s on 16 vCPUs (AMD EPYC).", "Our DFT code, r²SCAN DFPT Γ-point phonons with their ground state (7 atoms, 768 k-points): 27 s on 16 vCPUs (AMD EPYC).", "pydefect, finite-size charge corrections, 22 runs: 2 to 3 s each on 4 vCPUs, summing to 54 s.", "Its runs, timed or not, include those on the perfect crystal, and the semilocal search for the defect's structures."]}}